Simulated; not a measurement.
{"formula": "BaCu2As2", "space_group": "I4/mmm", "property": "surface energy and work function", "of": {"face": "(0 0 1)", "termination": "half a plane of Ba, with As at 1.70 Å beneath it as cut"}, "method": {"name": "r²SCAN on a slab", "program": "dft", "known_error": "In our r²SCAN tests, work functions were 0.2 eV too low on average and up to 0.7 (37 faces of 16 crystals), and five elements' mean surface energies within 21% of measurement; compounds' are untested."}, "notes": ["The surface stress is rough: in our test on one face of a metal, it went from 0.8 to 1.9 N/m with the mesh and the thickness.", "The cut leaves half of one plane on each side, and a face that ends in a whole plane can have very different values.", "The cut breaks 22.8 Ba–As (3.41 Å) bonds per nm², for the two new faces together.", "The slab is bare and stoichiometric. A learned potential (PET-OMat) chose its cut and starting positions, from which r²SCAN relaxed it. A reconstruction may have been missed, and no other thickness was tried."], "caution": "The crystal's structure or ground state is in some doubt; see the notes after the results.", "structure": {"cell": {"a": 4.187, "c": 11.873}, "sites": [["Ba", "2a", 0, 0, 0], ["Cu", "4d", 0, 0.5, 0.25], ["As", "4e", 0, 0, 0.3571]], "relaxed_in": "r²SCAN", "starting_structure": "a calculated one from the Materials Project", "slab": {"atoms": 30, "thickness_A": 17.8, "surface_cell": {"a": 5.92, "b": 5.92, "gamma": 90.0}}}, "values": {"surface_energy_J_per_m2": 0.66, "work_function_eV": 1.69, "tensile_surface_stress_averaged_over_directions_N_per_m": 0.7, "outer_atoms_move_out_from_slab_middle_A": {"Ba": -0.46}}, "ground_state": {"method": "r²SCAN", "program": "dft", "energy_above_hull_meV_per_atom": 8, "magnetic_order": "none"}, "notes_on_the_results": {"notes": ["The remaining notes are on the crystal's structure and ground state.", "Learned potentials relaxed some other structures of this formula and put them higher, and DFT didn't calculate them, so one may still be lower."]}, "run_times": {"this_property": ["The learned potential PET-OMat, first guess at the structure, which DFT may not use (5 atoms): 8 s on 4 vCPUs (Intel Xeon).", "The learned potential PET-OMat, screening and relaxations of candidate slabs, 3 runs (at most 112 atoms): from 50 s (1 face) to 3.6 min (12 faces) on 16 vCPUs, summing to 5.7 min.", "r²SCAN relaxation in a fixed cell, 3 runs (cell with vacuum): from 50 s (30 atoms, 49 k-points, 6 steps) to 1.8 min (30 atoms, 45 k-points, 6 steps) on 16 vCPUs (AMD EPYC), summing to 3.7 min.", "r²SCAN single point, 4 runs: from 31 s (10 atoms, 1,100 k-points) to 1.7 min (30 atoms, 91 k-points, cell with vacuum) on 16 vCPUs (AMD EPYC), summing to 3.9 min.", "r²SCAN single point, 2 runs (5 atoms): 53 s (2,873 k-points) and 70 s (2,093 k-points) on 4 vCPUs (AMD EPYC).", "Together these used 3.7 vCPU-hours.", "These runs were for 3 cuts of its faces together."]}}